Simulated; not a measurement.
{"formula": "Ca2Rh3PtSn4", "space_group": "P-4m2", "property": "plasma frequency and Fermi velocity", "method": {"name": "r²SCAN", "program": "The DFT code and BoltzTraP2 26.3.1", "known_error": "In our tests on 28 metals, its plasma frequencies missed the measured ones by 13% in the median and were mostly too high, most of all in the magnets Fe and FeSn, at 1.7 and 2.6 times the measured."}, "notes": ["BoltzTraP2 interpolated the bands from 594 irreducible k-points. The sums over the Fermi surface are at 300 K, without spin–orbit coupling. The plasma frequency is Drude's, unscreened. All electrons are taken to have one mean free path λ, which isn't calculated. Correlations that make electrons heavier are left out."], "structure": {"cell": {"a": 4.382, "c": 11.136}, "sites": [["Ca", "2g", 0, 0.5, 0.2497], ["Rh", "1a", 0, 0, 0], ["Rh", "2g", 0, 0.5, 0.6339], ["Pt", "1b", 0.5, 0.5, 0], ["Sn", "1c", 0.5, 0.5, 0.5], ["Sn", "1d", 0, 0, 0.5], ["Sn", "2g", 0, 0.5, 0.8663]], "relaxed_in": "r²SCAN", "starting_structure": "a calculated one from the Alexandria database"}, "values": {"plasma_frequency_eV": 3.86, "rms_fermi_velocity_1e5_m_per_s": 4.54, "resistivity_times_mean_free_path_1e-16_ohm_m2": 16.0, "lowest_plasma_frequency_eV": 2.98, "highest_plasma_frequency_eV": 4.24, "resistivity_times_mean_free_path_along_best_axis_1e-16_ohm_m2": 13.3, "resistivity_times_mean_free_path_along_worst_axis_1e-16_ohm_m2": 26.6}, "ground_state": {"method": "r²SCAN", "program": "dft", "energy_above_hull_meV_per_atom": 56, "magnetic_order": "none"}, "notes_on_the_results": {"notes": ["The plasma frequency is 4.24 eV in the ab plane and 2.98 along c, with a root mean square of 3.86. On their own k-mesh, these sums have 0.59 states per eV and atom at the Fermi level.", "The resistivity times λ is 13.3 × 10⁻¹⁶ Ω m² in the ab plane and 26.6 along c, with a harmonic mean of 16.0."]}, "run_times": {"this_property": ["r²SCAN single point with band energies (10 atoms, 200 k-points, bands at 50 k-points): 32 s on 4 vCPUs (Intel Xeon).", "r²SCAN single point with band energies, 6 runs (10 atoms, 200 k-points): from 17 s (bands at 105 k-points) to 53 s (bands at 594 k-points) on 16 vCPUs (AMD EPYC), summing to 3.7 min.", "BoltzTraP2, band interpolation and Boltzmann transport, 4 runs (10 atoms, 10 bands): from 5 s (50 irreducible k-points) to 6 s (594 irreducible k-points) on 4 vCPUs (Intel Xeon), summing to 22 s.", "Together these used 63 vCPU-minutes."]}}